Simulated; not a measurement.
{"material": "amorphous SiO₂/largely crystalline HfO₂ with an oxide layer of 75% Gd and 25% Ra", "family": "dipole layers between amorphous silica and largely crystalline hafnia", "design": {"dopant": "Gd", "codopant": "Ra", "share": 25}, "added_cations_1e14_per_cm2": {"Gd": 5.44, "Ra": 1.81}, "method": "Learned potentials made this structure. NEP89 quenched the two films, and PET-MAD relaxed them, and then, with every mass set to 25 u, melted the middle of the stack at 5000 K, held it at 3200 K for 4.5 ps, cooled it to 1400 K in 9 ps and then to 100 K, and relaxed it. r²SCAN in VASP at 420 eV (PAW, Γ point, dipole correction) then relaxed it for up to 12 steps, towards 0.12 eV/Å. Atoms tagged 0 stayed where the potentials put them, and those tagged 2 moved as one body. A threshold shift is the vacuum step of a blank, which is the same stack with a layer of HfO₂, less this stack's. The learned potential is poor for open 4f shells, so it melted Y in place of Gd, and only the DFT relaxation tells the two apart. There Gd is trivalent, with its 4f electrons held in the core, so their levels are left out of the gap. Our DFT code has no PAW file of Eu, Gd or Yb with 4f in the core, so VASP calculated these cells. The undoped ones are our DFT code's.", "check_against_measurements": "This method missed its check: for six elements, differences between mean shifts were 0.32 V off, where 0.25 was allowed and predicting no change gives 0.44. That supports a large change's direction, and not its size. The other quantities are unchecked. Measured with Gd alone, in other stacks: about −0.35 V from a cap of unknown dose, though +0.11 V without the gate's silicon overlayer (Caraveo-Frescas et al., Applied Physics Letters, 2012). No measured shift was compared for Ra.", "limits": "There is no silicon channel, gate metal or fixed charge, and the layer was put at the interface by hand. The potentials have no explicit long-range electrostatics. PET-MAD's energies favour large dipoles more than r²SCAN's do, so it probably exaggerates differences between layers. The slab's free faces can set its gap. The melt's height is fixed by an assumed volume for each oxide, which the added thickness mostly repeats.", "note": "This is one small glass. Its step scatters from glass to glass by 0.6 to 1.2 V, depending on the layer, so only the mean of many is a prediction. A state's shares are of its weight inside VASP's PAW spheres, and another division would give other shares.", "zero_of_the_shifts": "The blank only adds HfO₂ to HfO₂, which should shift nothing, yet its vacuum step lies 0.26 ± 0.05 V from that of the stack with no layer, for an unknown cause. So the zero of these shifts is unsure by about that much, and those from the blank were mostly more negative than the measured ones.", "threshold_shift_of_all_cells_V": {"mean": -0.665, "standard_error": 0.073, "cells": 128, "mean_from_the_stack_with_no_layer": -0.4}, "r2SCAN": {"vacuum_step_hafnia_less_silica_eV": -2.366, "slab_gap_eV": 3.203, "highest_filled_state_shares": {"O": 0.93, "Si": 0.0, "Hf": 0.03, "Gd": 0.03, "Ra": 0.01}, "lowest_empty_state_shares": {"O": 0.15, "Si": 0.0, "Hf": 0.85, "Gd": 0.0, "Ra": 0.0}, "threshold_shift_V": 0.676, "largest_force_left_eV_per_angstrom": 0.097, "dopants": {"Gd": {"effective_coordination_number": 5.17, "oxygen_bond_angstrom": 2.276, "share_of_its_oxygens_on_Si": 0.19, "share_of_its_oxygens_on_Hf": 0.73}, "Ra": {"effective_coordination_number": 5.7, "oxygen_bond_angstrom": 2.837, "share_of_its_oxygens_on_Si": 0.45, "share_of_its_oxygens_on_Hf": 0.36}}, "Si_O_Si_bridges": 44, "oxygens_on_one_Si": 8, "O_O_bonds": 0}, "structure_from_the_learned_potentials": {"cell_angstrom": [10.5, 10.5, 30.0], "elements": "O O O O O O O O O Si O O Si Si O Si Si Si O O O O O O O Si O O O O O Si O O O O O O O O O O Si Si Si O Si O O O Si O O O Si Si O O Si Si Si O Si O Si Si O O Si O Si Si O Hf O O O O O O O Hf Hf O O O Hf Hf O Hf O O O Hf Hf O Hf O O O Hf O O O O O O Hf O O O O Hf O O Hf O Hf Hf O O O O Hf O Hf O O O O O Hf O Hf Hf O Hf Hf O Hf O Hf O O O Gd O Ra O Gd O Gd O Gd Gd O Ra O O Gd O O O", "tags": "1001000100101011101011011101100011011110001100100000001011101111101100002221211212211121211222111111121212112122211111221221121112222212212221221111111111111111111", "positions_angstrom": [[3.448, 2.23, 10.198], [7.977, 2.748, 7.103], [0.426, 9.484, 7.685], [1.563, 8.759, 14.16], [2.584, 2.646, 5.976], [4.185, 0.449, 6.437], [9.515, 9.741, 5.499], [1.672, 5.801, 10.135], [2.039, 4.202, 8.002], [7.746, 1.691, 8.299], [0.234, 10.071, 12.418], [6.371, 1.012, 7.842], [2.461, 1.036, 9.72], [0.568, 9.525, 6.059], [8.124, 4.315, 15.089], [5.344, 5.172, 9.935], [1.224, 5.907, 11.682], [9.56, 9.828, 8.473], [4.768, 8.537, 11.113], [1.297, 8.131, 5.562], [8.534, 5.823, 10.487], [3.426, 10.26, 10.016], [8.597, 4.931, 5.862], [8.392, 6.137, 13.039], [7.46, 2.24, 9.775], [4.419, 2.624, 11.46], [0.085, 3.268, 6.474], [8.166, 3.729, 12.423], [5.935, 6.392, 10.822], [8.351, 9.051, 7.718], [9.152, 0.88, 8.303], [5.559, 10.349, 7.095], [6.348, 10.384, 10.343], [10.468, 4.884, 11.916], [2.138, 6.81, 7.737], [0.946, 0.999, 10.424], [9.736, 9.512, 10.034], [5.835, 1.825, 11.806], [2.326, 5.437, 12.729], [9.245, 4.48, 8.446], [2.243, 1.184, 8.128], [7.773, 6.522, 7.813], [8.878, 5.108, 11.894], [5.659, 7.497, 11.986], [9.147, 3.828, 6.937], [1.614, 5.299, 5.679], [8.42, 3.116, 13.949], [8.038, 7.598, 5.476], [1.598, 0.23, 5.726], [6.657, 4.666, 9.072], [1.607, 3.85, 6.484], [4.051, 5.562, 8.995], [10.165, 6.702, 6.842], [6.602, 9.758, 5.955], [7.089, 1.196, 10.962], [1.216, 6.734, 6.402], [3.434, 2.508, 12.713], [7.063, 8.286, 12.445], [4.938, 9.634, 9.931], [2.69, 1.112, 6.559], [8.058, 7.633, 13.542], [2.288, 2.483, 15.461], [10.124, 0.214, 11.071], [5.096, 6.858, 13.351], [0.447, 8.58, 13.061], [8.066, 5.465, 8.993], [4.903, 4.108, 11.062], [10.045, 2.986, 14.218], [8.619, 6.443, 6.44], [5.19, 9.317, 8.327], [2.451, 5.576, 8.75], [8.099, 9.102, 6.106], [5.553, 4.002, 22.707], [4.083, 7.502, 24.094], [2.787, 2.255, 24.469], [4.285, 5.685, 20.63], [5.23, 9.252, 24.52], [7.325, 5.796, 20.693], [9.288, 1.977, 20.061], [8.082, 4.004, 22.517], [5.174, 5.699, 16.751], [6.669, 5.752, 22.997], [1.418, 2.255, 22.994], [1.608, 2.384, 20.843], [8.399, 10.145, 16.325], [7.418, 7.394, 15.011], [1.42, 9.254, 22.992], [0.55, 5.776, 18.8], [10.481, 2.252, 24.521], [2.85, 0.681, 20.391], [6.979, 3.784, 18.834], [2.788, 9.257, 24.466], [2.786, 5.758, 24.468], [4.083, 0.502, 24.097], [8.161, 3.849, 20.385], [1.843, 4.034, 18.638], [3.089, 4.05, 20.389], [4.591, 7.796, 19.171], [1.44, 0.73, 18.87], [5.238, 2.11, 17.08], [5.721, 9.312, 18.541], [2.833, 7.504, 22.509], [4.386, 0.208, 19.227], [5.228, 5.751, 24.519], [2.111, 9.224, 20.755], [8.037, 5.755, 24.473], [6.853, 2.219, 20.893], [5.558, 2.218, 19.067], [0.303, 4.005, 22.707], [6.808, 9.247, 20.832], [0.304, 7.504, 22.706], [10.481, 9.254, 24.52], [9.334, 7.504, 24.099], [9.944, 4.335, 19.696], [9.318, 9.526, 20.11], [10.166, 4.281, 15.886], [0.271, 8.784, 16.95], [2.523, 3.777, 13.924], [4.082, 4.001, 24.097], [8.083, 0.504, 22.515], [10.25, 2.785, 17.17], [8.039, 2.256, 24.474], [8.084, 7.503, 22.515], [0.421, 2.516, 19.029], [1.691, 5.717, 20.814], [6.67, 2.254, 22.999], [4.397, 3.937, 18.8], [7.298, 7.778, 18.529], [9.946, 7.168, 19.66], [2.832, 0.504, 22.511], [5.555, 0.504, 22.707], [9.335, 0.502, 24.098], [0.304, 0.504, 22.703], [1.418, 5.755, 22.993], [3.083, 7.293, 20.403], [5.229, 2.253, 24.524], [6.671, 9.253, 22.997], [8.015, 0.467, 20.4], [5.557, 7.503, 22.706], [9.333, 4.003, 24.101], [8.038, 9.256, 24.472], [8.192, 7.701, 20.366], [2.83, 4.004, 22.513], [10.48, 5.754, 24.522], [7.543, 1.84, 14.312], [3.655, 3.607, 16.733], [4.195, 4.35, 14.726], [0.356, 0.562, 15.331], [8.651, 0.87, 11.502], [5.739, 5.76, 18.825], [1.999, 7.221, 18.673], [6.65, 0.723, 15.972], [4.133, 2.282, 20.61], [0.644, 9.096, 18.964], [8.748, 8.101, 16.657], [9.872, 5.857, 17.154], [3.003, 7.381, 15.619], [5.454, 9.462, 16.664], [6.937, 0.585, 18.692], [6.115, 5.5, 14.819], [9.475, 8.38, 13.822], [1.445, 5.016, 15.443], [0.679, 7.429, 11.957]]}, "structure_after_r2SCAN": {"cell_angstrom": [10.5, 10.5, 30.0], "elements": "O O O O O O O O O Si O O Si Si O Si Si Si O O O O O O O Si O O O O O Si O O O O O O O O O O Si Si Si O Si O O O Si O O O Si Si O O Si Si Si O Si O Si Si O O Si O Si Si O Hf O O O O O O O Hf Hf O O O Hf Hf O Hf O O O Hf Hf O Hf O O O Hf O O O O O O Hf O O O O Hf O O Hf O Hf Hf O O O O Hf O Hf O O O O O Hf O Hf Hf O Hf Hf O Hf O Hf O O O Gd O Ra O Gd O Gd O Gd Gd O Ra O O Gd O O O", "tags": "1001000100101011101011011101100011011110001100100000001011101111101100002221211212211121211222111111121212112122211111221221121112222212212221221111111111111111111", "positions_angstrom": [[3.482, 2.221, 10.219], [7.977, 2.748, 7.103], [0.426, 9.484, 7.685], [1.68, 8.97, 14.184], [2.584, 2.646, 5.976], [4.185, 0.449, 6.437], [9.515, 9.741, 5.499], [1.71, 5.803, 10.155], [2.039, 4.202, 8.002], [7.746, 1.691, 8.299], [0.252, 10.185, 12.423], [6.371, 1.012, 7.842], [2.471, 1.049, 9.718], [0.568, 9.525, 6.059], [8.539, 4.501, 15.16], [5.353, 5.205, 9.93], [1.371, 6.052, 11.716], [9.56, 9.828, 8.473], [4.812, 8.583, 11.136], [1.297, 8.131, 5.562], [8.55, 5.832, 10.482], [3.42, 10.258, 10.005], [8.597, 4.931, 5.862], [8.23, 6.208, 13.028], [7.46, 2.27, 9.764], [4.454, 2.656, 11.466], [0.085, 3.268, 6.474], [8.425, 3.791, 12.508], [5.958, 6.433, 10.812], [8.351, 9.051, 7.718], [9.152, 0.88, 8.303], [5.559, 10.349, 7.095], [6.334, 10.435, 10.334], [10.515, 5.222, 12.047], [2.138, 6.81, 7.737], [0.952, 1.043, 10.397], [9.756, 9.53, 10.04], [5.883, 1.879, 11.829], [2.453, 5.501, 12.748], [9.245, 4.48, 8.446], [2.243, 1.184, 8.128], [7.773, 6.522, 7.813], [8.928, 5.236, 11.928], [5.768, 7.571, 11.966], [9.147, 3.828, 6.937], [1.614, 5.299, 5.679], [8.868, 3.304, 14.03], [8.038, 7.598, 5.476], [1.598, 0.23, 5.726], [6.657, 4.666, 9.072], [1.607, 3.85, 6.484], [4.051, 5.562, 8.995], [10.165, 6.702, 6.842], [6.602, 9.758, 5.955], [7.104, 1.227, 10.957], [1.216, 6.734, 6.402], [3.5, 2.566, 12.743], [7.172, 8.41, 12.382], [4.939, 9.656, 9.926], [2.69, 1.112, 6.559], [8.145, 7.765, 13.516], [2.574, 2.672, 15.557], [10.135, 0.259, 11.054], [5.267, 6.979, 13.378], [0.615, 8.723, 13.054], [8.066, 5.465, 8.993], [4.924, 4.138, 11.056], [10.51, 3.291, 14.243], [8.619, 6.443, 6.44], [5.19, 9.317, 8.327], [2.451, 5.576, 8.75], [8.099, 9.102, 6.106], [5.927, 4.375, 22.794], [4.457, 7.876, 24.182], [3.162, 2.628, 24.557], [4.589, 6.039, 20.708], [5.604, 9.625, 24.607], [7.662, 6.152, 20.819], [9.62, 2.339, 20.167], [8.457, 4.377, 22.604], [5.457, 5.92, 16.767], [7.044, 6.125, 23.085], [1.793, 2.628, 23.082], [1.946, 2.748, 20.957], [8.659, 10.329, 16.491], [7.571, 7.622, 15.022], [1.794, 9.627, 23.08], [0.879, 6.119, 18.876], [10.855, 2.625, 24.608], [3.189, 1.04, 20.482], [7.313, 4.139, 18.946], [3.162, 9.63, 24.554], [3.161, 6.131, 24.556], [4.457, 0.875, 24.184], [8.498, 4.212, 20.479], [2.153, 4.386, 18.754], [3.414, 4.407, 20.483], [4.934, 8.188, 19.352], [1.791, 1.105, 18.981], [5.584, 2.459, 17.206], [6.06, 9.668, 18.677], [3.207, 7.877, 22.597], [4.751, 0.577, 19.374], [5.602, 6.124, 24.607], [2.452, 9.59, 20.868], [8.412, 6.128, 24.561], [7.196, 2.583, 20.998], [5.882, 2.579, 19.173], [0.677, 4.378, 22.795], [7.161, 9.619, 20.945], [0.678, 7.878, 22.794], [10.856, 9.627, 24.607], [9.708, 7.877, 24.187], [10.276, 4.689, 19.794], [9.634, 9.87, 20.21], [10.577, 4.494, 15.981], [0.54, 8.98, 17.014], [2.768, 3.9, 13.991], [4.456, 4.374, 24.185], [8.457, 0.877, 22.603], [10.581, 3.037, 17.293], [8.413, 2.629, 24.562], [8.459, 7.876, 22.603], [0.752, 2.871, 19.143], [2.015, 6.08, 20.929], [7.044, 2.627, 23.087], [4.712, 4.27, 18.91], [7.595, 8.098, 18.646], [10.234, 7.494, 19.698], [3.207, 0.877, 22.598], [5.929, 0.877, 22.795], [9.71, 0.875, 24.186], [0.678, 0.877, 22.791], [1.792, 6.128, 23.081], [3.402, 7.66, 20.5], [5.604, 2.626, 24.612], [7.045, 9.626, 23.084], [8.36, 0.833, 20.491], [5.931, 7.876, 22.794], [9.707, 4.376, 24.189], [8.413, 9.629, 24.56], [8.522, 8.059, 20.453], [3.204, 4.377, 22.6], [10.854, 6.127, 24.61], [8.131, 1.96, 14.453], [3.924, 3.93, 16.799], [4.505, 4.439, 14.695], [0.59, 0.74, 15.373], [8.656, 0.894, 11.474], [6.034, 6.119, 18.877], [2.33, 7.553, 18.792], [6.971, 1.004, 16.094], [4.457, 2.649, 20.717], [0.956, 9.443, 18.996], [9.006, 8.266, 16.699], [10.24, 6.058, 17.226], [3.378, 7.626, 15.467], [5.704, 9.786, 16.828], [7.279, 0.94, 18.798], [6.401, 5.595, 14.805], [9.646, 8.334, 13.742], [1.873, 5.206, 15.588], [1.006, 7.631, 11.932]]}, "run_times": ["melt and quench of 2 cells with the learned potential PET-MAD, 64 runs (163 atoms): 2,218 to 5,334 s each on 4 vCPUs (AMD EPYC, Intel Xeon).", "r²SCAN relaxation in VASP, 128 runs (163 atoms): 1,166 to 4,806 s each on 16 vCPUs (AMD EPYC, Intel Xeon).", "HSE06 single point in VASP, 4 runs (163 atoms): 1,309 to 2,585 s each on 16 vCPUs (AMD EPYC, Intel Xeon)."]}